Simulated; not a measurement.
{"formula": "C7H20Cl3CoN4O5", "space_group": "Pc", "property": "Bader charges", "method": {"name": "r²SCAN+rVV10, with Bader's analysis of the density", "program": "our DFT code", "known_error": "In our tests on over 100 crystals, our DFT code's and VASP's mean charges of an element differed by 0.01 e in the median, and by about 0.3 e at most, in perchlorates, where our DFT code's match a calculation with all the electrons."}, "notes": ["Sites are numbered by element in the order of the structure's list, and are given only where an element's atoms differ by 0.05 e or more.", "A Bader charge is not an oxidation state: in a salt it's usually smaller, and in an alloy it also counts how the atoms share the space.", "Our own script averages the atoms' charges, and gives any maximum of the density on a bond between two like atoms of a non-metal or metalloid to those atoms.", "The remaining notes are on the crystal's structure and ground state.", "In a crystal of molecules, the gap in r²SCAN+rVV10 was typically 35 to 45% narrower than by G₀W₀ in our tests."], "structure": {"cell": {"a": 6.367, "b": 11.136, "c": 10.714, "beta": 113.43}, "sites": [["N", "2a", 0, 0.0987, 0], ["N", "2a", 0.1625, 0.2885, 0.9116], ["N", "2a", 0.3628, 0.1216, 0.2624], ["N", "2a", 0.5265, 0.3116, 0.1747], ["H", "2a", 0.0477, 0.0109, 0.0201], ["H", "2a", 0.0627, 0.4601, 0.9487], ["H", "2a", 0.1293, 0.4486, 0.8029], ["H", "2a", 0.2694, 0.254, 0.8701], ["H", "2a", 0.2623, 0.1432, 0.3135], ["H", "2a", 0.3544, 0.0307, 0.249], ["H", "2a", 0.389, 0.4816, 0.182], ["H", "2a", 0.4169, 0.4379, 0.4797], ["H", "2a", 0.5077, 0.3407, 0.3621], ["H", "2a", 0.6488, 0.1372, 0.4524], ["H", "2a", 0.644, 0.2769, 0.1414], ["H", "2a", 0.6732, 0.4828, 0.1942], ["H", "2a", 0.7207, 0.4091, 0.0001], ["H", "2a", 0.7132, 0.1099, 0.3078], ["H", "2a", 0.7289, 0.0887, 0.802], ["H", "2a", 0.792, 0.3242, 0.3728], ["H", "2a", 0.807, 0.3008, 0.8529], ["H", "2a", 0.8746, 0.1157, 0.0345], ["H", "2a", 0.8912, 0.2667, 0.7183], ["H", "2a", 1.0107, 0.0638, 0.8109], ["Co", "2a", 0.26, 0.2067, 0.0883], ["C", "2a", 0.1799, 0.4204, 0.9088], ["C", "2a", 0.4202, 0.4644, 0.9907], ["C", "2a", 0.5047, 0.4407, 0.142], ["C", "2a", 0.6017, 0.1584, 0.3452], ["C", "2a", 0.6167, 0.2911, 0.3236], ["C", "2a", 0.9073, 0.1172, 0.8504], ["C", "2a", 0.927, 0.2489, 0.8249], ["O", "2a", 0.1131, 0.1584, 0.4548], ["O", "2a", 0.1289, 0.3313, 0.5875], ["O", "2a", 0.2609, 0.1444, 0.6948], ["O", "2a", 0.4706, 0.2472, 0.5876], ["O", "2a", 0.5642, 0.4108, 0.9325], ["Cl", "2a", 0.0414, 0.3258, 0.1589], ["Cl", "2a", 0.2448, 0.2213, 0.5811], ["Cl", "2a", 0.4835, 0.0825, 0.0269]], "relaxed_in": "r²SCAN+rVV10", "starting_structure": "a measured one from the Crystallography Open Database"}, "values": {"mean_charges_e": {"N": -1.09, "H": 0.2, "Co": 1.23, "C": 0.34, "O": -1.08, "Cl": 0.7}, "charges_of_unlike_sites_e": {"H1": 0.45, "H2": 0.06, "H3": 0.06, "H4": 0.45, "H5": 0.45, "H6": 0.45, "H7": 0.09, "H8": 0.05, "H9": 0.05, "H10": 0.07, "H11": 0.42, "H12": 0.03, "H13": 0.58, "H14": 0.05, "H15": 0.06, "H16": 0.08, "H17": 0.06, "H18": 0.43, "H19": 0.08, "H20": 0.05, "C1": 0.31, "C2": 0.53, "C3": 0.31, "C4": 0.32, "C5": 0.3, "C6": 0.31, "C7": 0.31, "O1": -1.06, "O2": -1.06, "O3": -1.05, "O4": -1.06, "O5": -1.16, "Cl1": -0.61, "Cl2": 3.31, "Cl3": -0.6}, "mean_basin_volumes_Å3": {"N": 10.1, "H": 5.0, "Co": 8.0, "C": 7.3, "O": 16.3, "Cl": 21.1}}, "ground_state": {"method": "r²SCAN+rVV10", "program": "our DFT code", "energy_above_hull_meV_per_atom": 350, "magnetic_order": "none"}, "run_times": {"this_property": ["Our DFT code, r²SCAN+rVV10 single point with Bader charges (80 atoms, 60 k-points): 45 s on 16 vCPUs (AMD EPYC)."]}}